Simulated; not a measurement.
{"step": "Ta(CH3O)2(NH)* → Ta(CH3O)2* + NH*", "face": "ε-TaN(10-11)", "about": "Part of a network of reactions for the thermal atomic layer deposition of TaN on itself. The slab was cut from the crystal at rev-vdW-DF2's lattice (a = 5.210, c = 2.913 Å), and is 9.2 Å thick, with its lowest 58% of atoms held and N outermost. In rev-vdW-DF2 it had the lowest surface energy of 12 endings with the film's own formula, of 4 low-index faces that aren't polar, each in its smallest cell. In rev-vdW-DF2's tests of this slab with Cl, CO and an adatom, a finer k-mesh than the energies' moved an energy of adsorption by up to 0.02 eV (0.7%), a wider cell (where the site was the same) by 0.006 eV (0.3%), and more held layers by 0.03 eV (1.1%), where the percentages are of those energies' mean size. Vibrations are taken on a rigid slab, so by the reduced mass the stretch of a bond to one of its N, other than H's, can be a quarter or more too low. The film is taken to be this form of the crystal, though it may grow in another, or be amorphous.", "method": "Plane-wave PAW DFT in our DFT code. rev-vdW-DF2 made the structures and vibrations, from starts that learned potentials proposed, and r²SCAN+rVV10, optB88-vdW and RPBE are single points on those structures. optB88-vdW is close kin to rev-vdW-DF2, so their agreement shows little, and RPBE has no dispersion, so it binds large fragments too weakly. A star marks what is adsorbed. Each fragment is alone in its cell on a clean face, where a film that grows is crowded and rough. Energies are electronic, with no zero-point energy unless they say so. The slab is Ta48N48, with its lowest 56 atoms held, in a cell of 1.12 nm² by 27.5 Å, with a dipole correction. Its k-mesh is 2×2 shifted for structures and 3×3 shifted for energies, which are extrapolated from a Gaussian smearing of 0.2 eV. Each energy had a search for lower electronic states. rev-vdW-DF2's also tested for a magnet, and the other methods have spin only where it found one. Wavenumbers are with the slab held still, so by the reduced mass the stretch of a bond to one of its atoms is too low, by up to about half where that atom is much the lighter. Reactants and products are each at their lowest found, and apart, from runs that aren't among those timed here. Atoms count as bonded within 1.22 times the sum of their covalent radii plus 0.1 Å, and hollows of different stacking aren't told apart.", "search": "The learned potential PET-MAD began 18 scans and 40 guesses with the bonds half made, and refined the lowest, which it also tried at 24 other places. Another learned potential climbed from 32 copies of the lowest tops. DFT tried 1 of the lowest paths, and a lower one may exist. Moves between sites and conformers are taken to be faster than the step. One calculator jumped between all these structures, which is the likely cause of any warning on its trajectory's energy.", "known_errors": ["Against 15 barriers of small molecules on Ru, Rh, Ir and NiAl, derived from measurements (three are those of functionals that match molecular beams, one of them RPBE), the mean absolute error was 0.41 eV (46% of the mean size) in rev-vdW-DF2, 0.50 (55%) in r²SCAN+rVV10, 0.35 (39%) in optB88-vdW and 0.16 (18%) in RPBE. On average rev-vdW-DF2 put the 7 from the gas 0.56 eV (77%) too low, the 5 splittings on the surface 0.29 eV (31%) too low and the 3 recombinations 0.28 eV (22%) too high. In rev-vdW-DF2, 29 differences between them of over 0.2 eV (0.87 on average) were 58% off, and 86% had the right sign. So rev-vdW-DF2 missed our pass mark (0.2 eV and 25%, with differences under 50% off and 85% right in sign). RPBE met it. Trends between faces are barely tested. No measured case had a halogen, a precursor or a large ligand, or was on Mo or a silicide.", "In all 26 whole reactions that were checked against tabulated enthalpies (of metal halides, carbonyls and RuO₄), all four methods put the way from the gaseous precursor to the film too far uphill, by a mean 1.6 to 1.9 eV a molecule (47% to 57% of the mean size). Their spread doesn't show this error, and how it's shared among the steps is unknown.", "A random 162 steps were searched again on PET-MAD alone, about three times as hard and from another seed. In rev-vdW-DF2 its top was over 0.1 eV lower (about 14% of a typical barrier) in 24, and that much higher in 11. Only 10 of the lower ones were converged saddles that lead to the products, and those were at most 0.5 eV lower.", "As a test of the program alone, VASP made r²SCAN+rVV10 single points on the same structures for 1099 steps of smaller fragments without spin. Its barriers differed from our DFT code's by a mean 0.004 eV (0.6% of their mean size), and by at most 0.03."], "outcome": "The top is a saddle that was converged on DFT's forces, with a negative curvature along its mode. DFT relaxations from its two sides gave the structures before and after it. Those could stop at 0.05 eV/Å, so either may be a shelf and no true minimum.", "top_above_the_reactants_eV": {"rev-vdW-DF2": 0.98, "r²SCAN+rVV10": 1.08, "optB88-vdW": 1.0, "RPBE": 0.92, "range": "0.16 eV, 16% of their mean size (0.10 eV without RPBE)"}, "reaction_energy_eV": {"rev-vdW-DF2": 0.42, "r²SCAN+rVV10": 0.46, "optB88-vdW": 0.46, "RPBE": 0.31, "range": "0.15 eV, 36% of their mean size (0.04 eV without RPBE)", "signs": "agree"}, "rates": {"about": "By transition-state theory, at kT/h over the highest in free energy of the top and the two sides, with no tunnelling, diffusion or count of equivalent paths. Where two fragments meet, a constant is per site, and is to be multiplied by both coverages. The adsorbate's atoms vibrate harmonically on a rigid slab, with imaginary modes and those under 50 cm⁻¹ raised to that, which understates the entropy of what is loosely bound.", "°C": [200, 300, 400], "forward": {"rev-vdW-DF2_zero_point_change_to_the_top_eV": -0.02, "rev-vdW-DF2_prefactor_over_the_top_at_300_°C_per_s": "1.4e+13", "log10_rate_constant_per_s": {"rev-vdW-DF2": [3.0, 4.8, 6.1], "r²SCAN+rVV10": [1.9, 3.9, 5.3], "optB88-vdW": [2.7, 4.5, 5.9], "RPBE": [3.6, 5.3, 6.5], "range": [1.7, 1.4, 1.2], "range_without_RPBE": [1.1, 0.9, 0.8]}}, "backward": {"rev-vdW-DF2_zero_point_change_to_the_top_eV": -0.02, "rev-vdW-DF2_prefactor_over_the_top_at_300_°C_per_s": "2.7e+12", "log10_rate_constant_per_s": {"rev-vdW-DF2": [6.7, 7.7, 8.4], "r²SCAN+rVV10": [6.0, 7.2, 8.0], "optB88-vdW": [6.8, 7.8, 8.5], "RPBE": [6.1, 7.2, 8.0], "range": [0.8, 0.6, 0.5], "range_without_RPBE": [0.8, 0.6, 0.5]}}}, "in_rev-vdW-DF2": {"apart": {"Ta(CH3O)2(NH)*": "Ta to 1 N and 4 Ta; O to 1 Ta; N to 2 Ta", "Ta(CH3O)2*": "Ta to 2 N and 4 Ta; O to 1 Ta", "NH*": "N to 3 Ta"}, "along_the_path": {"before": {"eV_against_the_top_on_the_structures_mesh": -0.61, "parting_Ta1–N12_Å": 2.14, "bonded": "Ta to 2 N and 4 Ta; O to 1 Ta; N to 2 Ta"}, "top": {"eV_against_the_top_on_the_structures_mesh": 0.0, "parting_Ta1–N12_Å": 3.22, "bonded": "Ta to 2 N and 3 Ta; O to 1 Ta; N to 3 Ta"}, "after": {"eV_against_the_top_on_the_structures_mesh": -0.04, "parting_Ta1–N12_Å": 3.57, "bonded": "Ta to 2 N and 4 Ta; O to 1 Ta; N to 3 Ta"}}, "at_the_top": {"bonds_to_the_slab_Å": {"Ta1–N(s)": [1.98, 2.12], "Ta1–Ta(s)": [2.93, 2.96, 3.02], "O6–Ta(s)": [2.11], "N12–Ta(s)": [2.04, 2.21, 2.68]}, "own_bonds_Å": {"Ta1–O6": 2.06, "C2–O6": 1.43, "Ta1–O11": 1.9, "C7–O11": 1.4}, "bader_charge_e": -0.48, "bader_charges_e": {"Ta1": 1.8, "C2": 0.47, "O6": -1.2, "C7": 0.55, "O11": -1.17, "N12": -1.4}, "work_function_eV": {"clean": 4.28, "with_it": 3.31}, "d_band_centre_of_the_bonded_atoms_when_clean_eV": 0.92, "largest_move_of_a_slab_atom_Å": 0.15, "wavenumbers_cm-1": "30i 41 54 60 87 112 116 136 158 161 187 205 207 373 377 451 471 555 659 769 1011 1134 1138 1140 1145 1155 1408 1430 1431 1440 1441 1445 2908 2925 2966 2975 3001 3019 3331", "structure_Å": "Ta1 0.00 0.00 1.10; C2 2.76 0.39 2.66; H3 3.07 -0.67 2.71; H4 2.20 0.65 3.57; H5 3.65 1.02 2.56; O6 1.92 0.61 1.52; C7 -0.67 -0.38 4.29; H8 -0.34 -1.34 4.72; H9 -0.15 0.44 4.80; H10 -1.75 -0.27 4.48; O11 -0.41 -0.35 2.92; N12 -2.87 1.31 0.48; H13 -2.66 1.16 1.48; Ta(s) -1.75 0.45 -1.22; Ta(s) 0.32 -2.20 -0.86; N(s) 0.35 1.04 -0.72; Ta(s) 2.54 0.42 -0.49; N(s) -1.26 -1.19 0.14; Ta(s) -5.04 0.45 -0.83; Ta(s) -2.97 3.09 -0.51"}}, "run_times": ["a search for a fragment's poses with the learned potential PET-MAD (109 atoms): 1,249 s on 16 vCPUs (Intel Xeon).", "a search for a step's saddles with the learned potential PET-MAD (109 atoms): 768 s on 16 vCPUs (Intel Xeon).", "rev-vdW-DF2 search for a saddle and its ends in our DFT code, with the learned potential PET-MAD choosing the steps (109 atoms): 1,311 s on 16 vCPUs (Intel Xeon).", "rev-vdW-DF2 relaxation of a slab in our DFT code (96 atoms): 72 s on 16 vCPUs (AMD EPYC).", "rev-vdW-DF2 single point on a slab in our DFT code, with a search for lower electronic states, 3 runs (96 to 109 atoms): 88 to 3,180 s each on 16 vCPUs (AMD EPYC, Intel Xeon).", "r²SCAN+rVV10 single point on a slab in our DFT code, with a search for lower electronic states, 2 runs (96 to 109 atoms): 280 to 484 s each on 16 vCPUs (AMD EPYC, Intel Xeon).", "optB88-vdW single point on a slab in our DFT code, with a search for lower electronic states, 2 runs (96 to 109 atoms): 127 to 161 s each on 16 vCPUs (Intel Xeon).", "RPBE single point on a slab in our DFT code, with a search for lower electronic states, 2 runs (96 to 109 atoms): 89 to 103 s each on 16 vCPUs (AMD EPYC, Intel Xeon).", "searches for saddles and their ends with a learned potential, and not DFT (109 atoms): 13 s on one shared H100.", "rev-vdW-DF2 force constants of an adsorbate by finite differences in our DFT code, 3 runs (109 atoms): 1,027 to 1,757 s each on 16 vCPUs (AMD EPYC, Intel Xeon)."]}